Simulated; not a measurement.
{"formula": "RbDyZnTe3", "space_group": "Cmcm", "property": "refractive index and optical absorption", "method": {"name": "r²SCAN+rVV10 by independent particles, moved to HSE06's gap, without excitons, local fields, phonons or spin–orbit coupling", "program": "our DFT code"}, "notes": ["If p, d or f levels of Te form a band edge, spin–orbit coupling mixes them, which can brighten a weak or forbidden transition, though not one that parity forbids, and can shrink the spread between polarisations. The 4f electrons of Dy are held in the core, so every transition from or to them is missing, and the real crystal can absorb light below these onsets.", "The onsets share the error of HSE06's gap. In our tests on six semiconductors with 4f electrons in the core, HSE06's gap was narrower than the measured one, mostly an edge of absorption, by 0.35 eV on average and by up to 0.6.", "The remaining notes are on the crystal's structure and ground state.", "Dy is calculated as trivalent, with its 4f electrons held in the core, so their moment and levels are left out. Its PAW file is pslibrary's, regenerated with an added f projector that was set by agreement with VASP.", "The gap in r²SCAN+rVV10 is typically 20 to 30% too narrow, by our tests.", "With spin–orbit coupling a gap in r²SCAN+rVV10 is usually too narrow, so it needn't be nearer the real one than the gap without.", "The ground state's values with spin–orbit coupling are our DFT code's without it, plus the changes that VASP finds in r²SCAN, since our DFT code can't add it with our PAW files that hold 4f electrons in the core."], "caution": "Some of these results are doubtful; see the notes after them.", "structure": {"cell": {"a": 4.369, "b": 15.958, "c": 11.58}, "sites": [["Rb", "4c", 0, 0.2525, 0.25], ["Dy", "4a", 0, 0, 0], ["Zn", "4c", 0, 0.5389, 0.25], ["Te", "4c", 0, 0.9357, 0.25], ["Te", "8f", 0, 0.3716, 0.5591]], "relaxed_in": "r²SCAN+rVV10", "starting_structure": "a calculated one from the Open Quantum Materials Database"}, "values": {"refractive_index_at_long_wavelengths": 2.56, "electronic_permittivity": 6.53, "refractive_index_at_589_nm": 2.85, "refractive_index_at_589_nm_by_polarisation": {"along a": 2.98, "along b": 2.66, "along c": 2.89}, "birefringence_at_long_wavelengths": 0.169, "birefringence_at_589_nm": 0.328, "abbe_number": null, "onset_of_direct_absorption_at_1_per_μm_eV": 2.26, "onset_above_band_gap_eV": 0.2, "onset_of_direct_absorption_at_10_per_μm_eV": 2.84, "direct_absorption_at_589_nm_per_μm": 0.0054, "efficiency_of_an_ideal_solar_cell_0.5_μm_thick_by_direct_absorption_percent": 15.0}, "ground_state": {"method": "r²SCAN+rVV10", "program": "our DFT code", "energy_above_hull_meV_per_atom": 0, "magnetic_order_without_4f_moments": "none"}, "notes_on_the_results": {"notes": ["Every transition is moved up by 0.40 eV, which makes the least direct gap 2.08 eV, as in HSE06. The band gap in HSE06 is 2.06 eV, and without phonons nothing is absorbed between the two.", "The transition across r²SCAN+rVV10's least direct gap, at Γ, is forbidden or nearly so: its Kane energy 2|p|²/m is under 0.01 eV. The first transition at that point whose mean Kane energy is 1 eV or more lies 0.38 eV higher.", "Some polarisation reaches 1 per μm at 2.22 eV, and at 2.80 eV all of them do, a spread of 0.57 eV. By axis, it is first reached at 2.22 eV along a, 2.47 eV along b and 2.80 eV along c.", "Up to 9 eV, the mean ε₂, smoothed, has peaks of 11 at 3.8 eV, 8.8 at 4.6 eV and 9.1 at 6.3 eV.", "Light of 589 nm lies above the direct gap, so the index there is the real part of a complex one, which we haven't tested and which can change fast with the wavelength. The mean index rises by 0.2956 from 656 to 486 nm, for an Abbe number of 6.3, which doesn't count, since the crystal absorbs at or near those wavelengths.", "Sunlight (AM1.5G) offers 13.3 mA/cm² above the band gap of 2.06 eV, of which a film 500 nm thick on a mirror, with no reflection at its front, absorbs 9.3. With only the radiative loss of a perfect absorber with that gap, a film's efficiency would be 15.0%.", "Spin–orbit coupling, which is left out, narrows the least direct gap by an estimated 0.23 eV, and may move the onsets by as much. The absorption at 589 nm could then be much stronger.", "The remaining notes are on the crystal's structure and ground state.", "The ground state's band edges weren't searched for again with spin–orbit coupling, so its gap with that may be too wide."], "on_the_method": {"known_error": "We have no test with 4f electrons held in the core, and in our tests on 54 other crystals with direct gaps over 1.2 eV, it missed the refractive index measured below the gap by 3% on average."}}, "run_times": {"this_property": ["Our DFT code, HSE06 single point with band energies (12 atoms, 24 k-points, bands at 3 k-points): 3.1 min on 16 vCPUs (AMD EPYC).", "Our DFT code, r²SCAN+rVV10 single point with independent-particle optics, 2 runs (12 atoms, 40 k-points): 34 s (1 k-point for the optics, 35 empty bands) and 7.2 min (80 empty bands) on 4 vCPUs (AMD EPYC).", "Together these used 81 vCPU-minutes."]}}